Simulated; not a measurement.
{"formula": "C8H12Cl2CuN6", "space_group": "P2_1/c", "property": "electric field gradients and quadrupole couplings", "method": {"name": "r²SCAN+rVV10", "program": "dft", "known_error": "In our tests on 74 crystals, none a known magnet or with a U, 83 quadrupole couplings lay typically 10% from the measured ones, but small ones can be far off, and in four salts with nearly degenerate d orbitals Fe's Mössbauer splittings were mostly 1.6 to 3 times too large."}, "notes": ["The gradients are for atoms at rest. Vzz is the tensor's principal value of largest size. A coupling is the size of eQVzz/h, for the isotope's tabulated quadrupole moment Q (Stone, IAEA, INDC(NDS)-0833, 2021). A site's number counts its element's sites in the structure's order.", "The gradients are those of the magnetic state, whose order, uneven filling of the orbitals or slight distortion can give a site a gradient or an asymmetry that the structure's symmetry forbids. Where it makes a site's atoms differ, the largest is given. An NQR line leaves out the hyperfine field of that order, which would split it.", "Our tests had no ²H, and no ¹⁴N in a molecule. Where water or a CH₃, NH₃ or NH₄ group turns, a measured coupling is an average, and can be far smaller.", "The remaining notes are on the crystal's structure and ground state.", "r²SCAN binds monovalent Cu in halides too weakly against divalent Cu and the metal, by 0.3 to 0.5 eV for each Cu atom in our tests against measurement. So it makes the real CuCl, CuBr and CuI unstable, and halides with less Cu too stable.", "Without a U, the gap in r²SCAN+rVV10 of a compound with moments on an open d shell can be several times too narrow.", "r²SCAN+rVV10 can choose the wrong magnetic order, or give one to a crystal that really has none."], "caution": "Some of these results are doubtful; see the notes after them.", "structure": {"cell": {"a": 7.528, "b": 9.322, "c": 8.795, "beta": 97.04}, "sites": [["Cu", "2a", 0, 0, 0], ["C", "4e", 0.0138, 0.2246, 0.3194], ["C", "4e", 0.2736, 0.1995, 0.901], ["C", "4e", 0.4498, 0.0999, 0.3043], ["C", "4e", 0.4849, 0.524, 0.9166], ["N", "4e", 0.1012, 0.1668, 0.9], ["N", "4e", 0.122, 0.128, 0.2716], ["N", "4e", 0.2872, 0.1784, 0.3251], ["H", "4e", 0.1294, 0.719, 0.2061], ["H", "4e", 0.3873, 0.138, 0.9512], ["H", "4e", 0.3744, 0.6009, 0.8988], ["H", "4e", 0.3956, 0.079, 0.6137], ["H", "4e", 0.4343, 0.0598, 0.1873], ["H", "4e", 0.4416, 0.6781, 0.1809], ["Cl", "4e", 0.2652, 0.6237, 0.4925]], "relaxed_in": "r²SCAN+rVV10", "starting_structure": "a measured one from the Crystallography Open Database"}, "values": {"sites": {"Cu": {"Vzz_1e21_V_per_m2": -10.9, "asymmetry": 0.03, "Vzz_axis": "at 90° to its shortest bond (to N)", "isotope": "63Cu", "quadrupole_coupling_size_MHz": 57.7, "highest_NQR_line_MHz": 28.9}, "C1": {"Vzz_1e21_V_per_m2": -2.61, "asymmetry": 0.46}, "C2": {"Vzz_1e21_V_per_m2": -2.33, "asymmetry": 0.32}, "C3": {"Vzz_1e21_V_per_m2": 3.99, "asymmetry": 0.27}, "C4": {"Vzz_1e21_V_per_m2": -0.77, "asymmetry": 0.91}, "N1": {"Vzz_1e21_V_per_m2": -4.1, "asymmetry": 0.65, "isotope": "14N", "quadrupole_coupling_size_MHz": 2.02, "highest_NQR_line_MHz": 1.85}, "N2": {"Vzz_1e21_V_per_m2": -8.6, "asymmetry": 0.84, "isotope": "14N", "quadrupole_coupling_size_MHz": 4.25, "highest_NQR_line_MHz": 4.08}, "N3": {"Vzz_1e21_V_per_m2": -5.34, "asymmetry": 0.8, "isotope": "14N", "quadrupole_coupling_size_MHz": 2.64, "highest_NQR_line_MHz": 2.51}, "H1": {"Vzz_1e21_V_per_m2": 2.93, "asymmetry": 0.07, "isotope": "2H", "quadrupole_coupling_size_MHz": 0.202, "highest_NQR_line_MHz": 0.155}, "H2": {"Vzz_1e21_V_per_m2": 2.78, "asymmetry": 0.07, "isotope": "2H", "quadrupole_coupling_size_MHz": 0.192, "highest_NQR_line_MHz": 0.147}, "H3": {"Vzz_1e21_V_per_m2": 2.65, "asymmetry": 0.02, "isotope": "2H", "quadrupole_coupling_size_MHz": 0.183, "highest_NQR_line_MHz": 0.139}, "H4": {"Vzz_1e21_V_per_m2": 2.72, "asymmetry": 0.04, "isotope": "2H", "quadrupole_coupling_size_MHz": 0.188, "highest_NQR_line_MHz": 0.143}, "H5": {"Vzz_1e21_V_per_m2": 2.69, "asymmetry": 0.09, "isotope": "2H", "quadrupole_coupling_size_MHz": 0.186, "highest_NQR_line_MHz": 0.143}, "H6": {"Vzz_1e21_V_per_m2": 2.65, "asymmetry": 0.09, "isotope": "2H", "quadrupole_coupling_size_MHz": 0.183, "highest_NQR_line_MHz": 0.141}, "Cl": {"Vzz_1e21_V_per_m2": 12.3, "asymmetry": 0.17, "isotope": "35Cl", "quadrupole_coupling_size_MHz": 24.4, "highest_NQR_line_MHz": 12.2}}}, "ground_state": {"method": "r²SCAN+rVV10", "program": "dft", "energy_above_hull_meV_per_atom": 230, "magnetic_order": "ferromagnetic", "kind_of_order_is_decided_in_this_method": false}, "notes_on_the_results": {"notes": ["Among the atoms of Cu, Vzz lies along 2 different directions.", "By Löwdin's projections, Cu's d orbitals hold 9.35 electrons, and dxy + dx²−y² − (dxz + dyz)/2 − dz² is −0.55, with z along the axis of Vzz. These counts move charge from anions to cations, so they compare only between sites with like neighbours, and to about 0.03 electron. A positive imbalance makes Vzz more positive, but uneven p orbitals, which aren't counted, often outweigh it.", "Where the asymmetry is near 1, Vzz's sign and axis say little.", "The remaining notes are on the crystal's structure and ground state.", "The magnetic order is undecided, since the lowest states are too close to rank with confidence.", "The gap depends on the order: in r²SCAN+rVV10 and on the same k-points, another state, with opposed spins and no net moment, has a gap that is 0.07 eV wider."]}, "run_times": {"this_property": ["r²SCAN+rVV10 single point with electric field gradients (58 atoms, 72 k-points, spin-polarised): 75 s on 16 vCPUs (AMD EPYC).", "r²SCAN+rVV10 single point (58 atoms, 72 k-points, spin-polarised): 69 s on 16 vCPUs (AMD EPYC).", "Together these used 38 vCPU-minutes."]}}